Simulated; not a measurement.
{"formula": "RbTl2IrBr6", "space_group": "Pmmn", "property": "electric field gradients and quadrupole couplings", "method": {"name": "r²SCAN+rVV10", "program": "dft", "known_error": "These runs use's own PAW data, which differ from the ground state's."}, "notes": ["The gradients are for atoms at rest. Vzz is the tensor's principal value of largest size. A coupling is the size of eQVzz/h, for the isotope's tabulated quadrupole moment Q (Stone, IAEA, INDC(NDS)-0833, 2021). A site's number counts its element's sites in the structure's order.", "Spin–orbit coupling is left out, which can move the gradients at and beside Tl and Ir. In our tests it moved some heavy elements' by next to nothing, and Bi's in Bi₂Se₃ by over half.", "We haven't compared a gradient at Tl with measurement, so the known error doesn't cover it.", "The remaining notes are on the crystal's structure and ground state.", "In our tests on compounds of Rh, Ir, Pd, Pt or Au with oxygen or a halogen, the gap in r²SCAN+rVV10 was typically 30 to 50% narrower than HSE06's, which may itself be too wide.", "With spin–orbit coupling a gap in r²SCAN+rVV10 is usually too narrow, so it needn't be nearer the real one than the gap without."], "structure": {"origin_choice": 2, "cell": {"a": 7.246, "b": 10.982, "c": 9.128}, "sites": [["Rb", "2a", 0.25, 0.25, 0.1686], ["Tl", "4e", 0.25, 0.0502, 0.6641], ["Ir", "2b", 0.25, 0.75, 0.3187], ["Br", "4e", 0.25, 0.5236, 0.3193], ["Br", "4f", 0.506, 0.25, 0.8719], ["Br", "4f", 0.5078, 0.25, 0.4864]], "relaxed_in": "r²SCAN+rVV10", "starting_structure": "a calculated one from the Alexandria database"}, "values": {"sites": {"Rb": {"Vzz_1e21_V_per_m2": 1.55, "asymmetry": 0.11, "isotope": "87Rb", "quadrupole_coupling_size_MHz": 4.99, "highest_NQR_line_MHz": 2.5}, "Tl": {"Vzz_1e21_V_per_m2": -4.35, "asymmetry": 0.06}, "Ir": {"Vzz_1e21_V_per_m2": 1.5, "asymmetry": 0.13, "Vzz_axis": "along c", "isotope": "191Ir", "quadrupole_coupling_size_MHz": 29.6, "highest_NQR_line_MHz": 14.8}, "Br1": {"Vzz_1e21_V_per_m2": 36.8, "asymmetry": 0.02, "isotope": "79Br", "quadrupole_coupling_size_MHz": 275, "highest_NQR_line_MHz": 138}, "Br2": {"Vzz_1e21_V_per_m2": 39.9, "asymmetry": 0.01, "isotope": "79Br", "quadrupole_coupling_size_MHz": 298, "highest_NQR_line_MHz": 149}, "Br3": {"Vzz_1e21_V_per_m2": 34.7, "asymmetry": 0.07, "isotope": "79Br", "quadrupole_coupling_size_MHz": 259, "highest_NQR_line_MHz": 130}}}, "ground_state": {"method": "r²SCAN+rVV10", "program": "dft", "energy_above_hull_meV_per_atom": 67, "magnetic_order": "none"}, "notes_on_the_results": {"notes": ["By Löwdin's projections in the DFT code, Ir's d orbitals hold 7.79 electrons, and dxy + dx²−y² − (dxz + dyz)/2 − dz² is +0.02, with z along the axis of Vzz. These counts move charge from anions to cations, so they compare only between sites with like neighbours, and to about 0.03 electron. A positive imbalance makes Vzz more positive, but uneven p orbitals, which aren't counted, often outweigh it.", "The gradient at Ir is less sure than the known error says."]}, "run_times": {"this_property": ["r²SCAN+rVV10 single point with electric field gradients (20 atoms, 60 k-points): 51 s on 4 vCPUs (Intel Xeon).", "r²SCAN+rVV10 single point (20 atoms, 60 k-points): 27 s on 16 vCPUs (Intel Xeon).", "Together these used 11 vCPU-minutes."]}}